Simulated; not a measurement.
{"formula": "Ba5Cr5O14", "space_group": "C2/m", "property": "relaxed structure and formation energy", "method": {"name": "r²SCAN+U (U = 1 eV on Cr)", "program": "dft", "known_error": "On oxides and halides with a U in our tests, it missed measured formation enthalpies by 0.03 eV per atom and volumes by 1% on average. Its competing phases and elements may have used any of our builds. Put on one zero, their energies agreed within 0.13 meV per atom in nine of ten, but about one magnetic run in fifty ended in another state."}, "notes": ["A learned potential took the relaxation's first steps, and DFT finished it. No distortion of lower symmetry was looked for, except any that an order of spins or orbitals brings, so the crystal may be unstable against one.", "The hull is built from a list of measured and predicted phases of these elements, in the same method. Most of those were relaxed by a learned potential and then loosely by DFT, which in a few left the potential's cell as it was.", "The energies of the metals with a U, and of O₂, F₂ and Cl₂, each have a shift that is fitted to measured formation enthalpies.", "A label such as Ba1 counts that element's sites, in the structure's order.", "The formation energy is relative to bcc Ba, Cr's fitted energy and O₂'s fitted energy.", "Our list of phases has no other structure of this formula, so none was compared.", "In our tests on oxides, the gap in r²SCAN with a U missed measured ones by 0.5 eV on average, and was about as often too wide as too narrow.", "r²SCAN+U can choose the wrong magnetic order, or give one to a crystal that really has none.", "With a U, an order of the d orbitals can distort a crystal far more than it really does."], "caution": "Some of these results are doubtful; see the notes after them.", "structure": {"cell": {"a": 9.958, "b": 5.726, "c": 11.945, "beta": 90.3}, "sites": [["Ba", "2a", 0, 0, 0], ["Ba", "4i", 0.332, 0, 0.5781], ["Ba", "4i", 0.3346, 0, 0.2304], ["Cr", "2c", 0, 0, 0.5], ["Cr", "4i", 0.0038, 0, 0.2899], ["Cr", "4i", 0.332, 0, 0.8665], ["O", "4i", 0.1529, 0, 0.3972], ["O", "4i", 0.1658, 0, 0.8064], ["O", "4i", 0.3324, 0, 0.008], ["O", "8j", 0.0723, 0.2241, 0.6004], ["O", "8j", 0.0842, 0.2498, 0.1918]], "relaxed_in": "r²SCAN+U (U = 1 eV on Cr)", "before_relaxation": {"source": "a calculated one from the Materials Project", "space_group": "P-3m1", "cell": {"a": 5.834, "c": 12.24}, "sites": [["Ba", "1a", 0, 0, 0], ["Ba", "2d", "1/3", "2/3", 0.2296], ["Ba", "2d", "1/3", "2/3", 0.5768], ["Cr", "1b", 0, 0, 0.5], ["Cr", "2c", 0, 0, 0.2888], ["Cr", "2d", "1/3", "2/3", 0.866], ["O", "2d", "1/3", "2/3", 0.0062], ["O", "6i", 0.1493, 0.8507, 0.3983], ["O", "6i", 0.1655, 0.8345, 0.8082]]}}, "values": {"formation_energy_eV_per_atom": -2.68, "energy_above_hull_meV_per_atom": 0, "band_gap_eV": 0.21, "gap_is_direct": true, "least_direct_gap_eV": 0.21, "density_g_per_cm3": 5.71, "volume_Å3_per_atom": 14.19, "magnetic_order": "ferrimagnetic", "kind_of_order_is_decided_in_this_method": true, "net_moment_μB_per_formula_unit": 0.0, "dimensions_of_bonding": 3, "is_polar": false, "nearest_neighbours_Å": {"Cr–O": 1.69, "Ba–O": 2.66}, "neighbours": {"Ba1": "12 O (6 at 2.82 to 2.85 and 6 at 3.31 to 3.32 Å)", "Ba2": "12 O at 2.79 to 3.21 Å [BaO₁₂ anticuboctahedron]", "Ba3": "10 O at 2.66 to 2.91 Å", "Cr1": "6 O (4 at 1.90 and 2 at 1.96 Å) [CrO₆ octahedron, angles 84 to 96°]", "Cr2": "6 O at 1.96 to 2.04 Å [CrO₆ octahedron, angles 80 to 95°]", "Cr3": "4 O (1 at 1.69 and 3 at 1.80 Å) [CrO₄ tetrahedron, angles 106 to 113°]", "O1 and O4": "2 Cr at 1.90 to 1.99 Å (80 to 81° apart) and 4 Ba at 2.70 to 2.90 Å", "O2 and O5": "2 Cr (1 at 1.80 and 1 at 2.02 to 2.04 Å) (167 to 169° apart) and 4 Ba at 2.82 to 3.21 Å", "O3": "1 Cr at 1.69 Å and 4 Ba (1 at 2.66, 1 at 3.31 and 2 at 3.32 Å)"}, "shortest_distances_of_other_pairs_Å": {"Cr–Cr": 2.51, "Ba–Cr": 3.37, "Ba–Ba": 3.78}, "lowest_mixture_of_other_formulas": [{"formula": "BaCr2O4", "space_group": "Pmmn", "share_of_atoms": 0.438, "formation_energy_eV_per_atom": -2.611, "structure_is_from": "the Materials Project"}, {"formula": "Ba2CrO4", "space_group": "Pnma", "share_of_atoms": 0.292, "formation_energy_eV_per_atom": -2.773, "structure_is_from": "the Materials Project"}, {"formula": "Ba3Cr2O8", "space_group": "C2", "share_of_atoms": 0.271, "formation_energy_eV_per_atom": -2.686, "structure_is_from": "the Materials Project"}], "energy_above_that_mixture_meV_per_atom": -1}, "measured": ["The measured magnetic order is antiferromagnetic, with ferromagnetic layers antiparallel to their neighbours, at 5 K, by neutron diffraction, on a powder (Arévalo-López and Attfield, Journal of Solid State Chemistry, 2015).", "The measured Néel temperature is 250 K, though a fit to neutron diffraction gives 263 K, by magnetic susceptibility, on a polycrystal (Arévalo-López and Attfield, Journal of Solid State Chemistry, 2015).", "A real order can be non-collinear, or repeat over a longer distance than any of the few arrangements that are calculated."], "notes_on_the_results": {"notes": ["The crystal's structure is within 0.1 Å of space group P-3m1.", "The crystal's relaxation began in space group P-3m1 with 24 atoms in the primitive cell, and didn't keep that symmetry.", "Through its 12 O, Ba1 shares faces with 6 Ba and 2 Cr, edges with 6 Ba and 6 Cr, and corners with 6 Ba. Through its 12 O, Ba2 shares faces with 7 Ba and 7 Cr, and corners with 9 Ba and 3 Cr. Through its 10 O, Ba3 shares faces with 7 Ba and 3 Cr, edges with 3 Cr, and corners with 6 Ba and 4 Cr. Through its 6 O, Cr1 shares faces with 6 Ba and 2 Cr, and corners with 6 Ba. Through its 6 O, Cr2 shares faces with 7 Ba and 1 Cr, and corners with 3 Ba and 3 Cr (Cr–O–Cr 167 to 169°). Through its 4 O, Cr3 shares a face with 1 Ba, edges with 6 Ba, and corners with 1 Ba and 3 Cr (Cr–O–Cr 167 to 169°).", "The relaxed crystal is itself among the listed phases, one from the Materials Project, and the Materials Project or the COD lists a sample in its space group.", "Occupations of the d shells' natural orbitals, out of 1 for each spin, with U = 1 eV on Cr: Cr1, majority 0.98, 0.96, 0.43, 0.37, 0.32 and minority 0.35, 0.34, 0.23, 0.19, 0.16; Cr2, majority 0.98 × 2, 0.96, 0.31, 0.30 and minority 0.24 × 2, 0.13, 0.12, 0.11; Cr3, majority 0.97 × 2, 0.40, 0.34 × 2 and minority 0.32, 0.30 × 2, 0.21 × 2.", "The electrons with a U may settle in several states, and this is the lowest that a search found in this cell. The orbitals with a U have less symmetry than the starting structure, and the atoms were free to follow.", "The band gap is direct, at the zone-boundary point k = (1, 0, 0). Both edges of the gap belong to the spin of the positive moments. The valence bands are as high at a point near k = (1, 0.28, −0.5), to within 0.01 eV. Here k is in the reciprocal axes of the conventional cell."]}, "run_times": {"relaxation_and_ground_state": ["r²SCAN+U single point, 10 runs (24 atoms, spin-polarised): from 11 s to 78 s (both of those: 36 k-points) on 4 vCPUs (AMD EPYC), summing to 4.8 min.", "r²SCAN+U single point, 45 runs: from 10 s (24 atoms, 96 k-points, light settings) to 82 s (48 atoms, 54 k-points, spin-polarised, light settings) on 16 vCPUs (AMD EPYC), summing to 31 min.", "r²SCAN+U search for the lowest filling of the orbitals, 3 runs (24 atoms, 9 k-points, spin-polarised, light settings): 18 s to 4.5 min each on 4 vCPUs (AMD EPYC), summing to 8.1 min.", "r²SCAN+U relaxation, 10 runs (spin-polarised): from 33 s (24 atoms, 120 k-points, 2 steps) to 2.9 min (24 atoms, 120 k-points, 13 steps) on 16 vCPUs (AMD EPYC), summing to 17 min.", "r²SCAN+U single point (24 atoms, 32 k-points, spin-polarised): 51 s on 16 vCPUs (AMD EPYC).", "r²SCAN+U single point with band energies, 2 runs (24 atoms, 120 k-points, spin-polarised): 23 s (bands at 13 k-points) and 48 s (bands at 125 k-points) on 16 vCPUs (AMD EPYC).", "Together these used 14 vCPU-hours."]}}